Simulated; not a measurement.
{"step": "CH3NH2* → CH3* + NH2*", "face": "CsCl-type RuSi(110)", "about": "Part of a network of reactions for the thermal atomic layer deposition of RuSi on itself. The slab was cut from the crystal at rev-vdW-DF2's lattice (a = 2.931 Å), and is 6.3 Å thick, with its lowest 50% of atoms held and Ru and Si outermost. In rev-vdW-DF2 it had the lowest surface energy of 8 endings of 5 low-index faces that aren't polar, each in its smallest cell, at chemical potentials midway between those of the film's equilibria with its two neighbouring solids. In rev-vdW-DF2's tests of this slab with Cl, CO and an adatom, a finer k-mesh than the energies' moved an energy of adsorption by up to 0.03 eV (1.5%), a wider cell (where the site was the same) by 0.02 eV (1.1%), and more held layers by 0.04 eV (2.2%), where the percentages are of those energies' mean size. The film is taken to be this form of the crystal, though it may grow in another, or be amorphous.", "method": "Plane-wave PAW DFT in our DFT code. rev-vdW-DF2 made the structures and vibrations, from starts that learned potentials proposed, and r²SCAN+rVV10, optB88-vdW and RPBE are single points on those structures. optB88-vdW is close kin to rev-vdW-DF2, so their agreement shows little, and RPBE has no dispersion, so it binds large fragments too weakly. A star marks what is adsorbed. Each fragment is alone in its cell on a clean face, where a film that grows is crowded and rough. Energies are electronic, with no zero-point energy unless they say so. The slab is Ru32Si32, with its lowest 32 atoms held, in a cell of 0.97 nm² by 22.5 Å, with a dipole correction. Its k-mesh is 2×2 shifted for structures and 3×3 for energies, which are extrapolated from a Gaussian smearing of 0.2 eV. Each energy had a search for lower electronic states. rev-vdW-DF2's also tested for a magnet, and the other methods have spin only where it found one. Wavenumbers are with the slab held still, so by the reduced mass the stretch of a bond to one of its atoms is too low, by up to about half where that atom is much the lighter. Reactants and products are each at their lowest found, and apart, from runs that aren't among those timed here. Free molecules and solids were relaxed in rev-vdW-DF2 too, in cells and meshes of their own, and each method has one cutoff for them and the slab. Atoms count as bonded within 1.22 times the sum of their covalent radii plus 0.1 Å, and hollows of different stacking aren't told apart.", "search": "The learned potential PET-MAD began 18 scans and 40 guesses with the bonds half made, and refined the lowest, which it also tried at 24 other places. Another learned potential climbed from 32 copies of the lowest tops. DFT tried 4 of the lowest paths, and a lower one may exist. Moves between sites and conformers are taken to be faster than the step. One calculator jumped between all these structures, which is the likely cause of any warning on its trajectory's energy.", "known_errors": ["Against 15 barriers of small molecules on Ru, Rh, Ir and NiAl, derived from measurements (three are those of functionals that match molecular beams, one of them RPBE), the mean absolute error was 0.41 eV (46% of the mean size) in rev-vdW-DF2, 0.50 (55%) in r²SCAN+rVV10, 0.35 (39%) in optB88-vdW and 0.16 (18%) in RPBE. On average rev-vdW-DF2 put the 7 from the gas 0.56 eV (77%) too low, the 5 splittings on the surface 0.29 eV (31%) too low and the 3 recombinations 0.28 eV (22%) too high. In rev-vdW-DF2, 29 differences between them of over 0.2 eV (0.87 on average) were 58% off, and 86% had the right sign. So rev-vdW-DF2 missed our pass mark (0.2 eV and 25%, with differences under 50% off and 85% right in sign). RPBE met it. Trends between faces are barely tested. No measured case had a halogen, a precursor or a large ligand, or was on Mo or a silicide.", "A random 162 steps were searched again on PET-MAD alone, about three times as hard and from another seed. In rev-vdW-DF2 its top was over 0.1 eV lower (about 14% of a typical barrier) in 24, and that much higher in 11. Only 10 of the lower ones were converged saddles that lead to the products, and those were at most 0.5 eV lower.", "As a test of the program alone, VASP made r²SCAN+rVV10 single points on the same structures for 1099 steps of smaller fragments without spin. Its barriers differed from our DFT code's by a mean 0.004 eV (0.6% of their mean size), and by at most 0.03."], "outcome": "The top is a saddle that was converged on DFT's forces, with a negative curvature along its mode. DFT relaxations from its two sides gave the structures before and after it. Those could stop at 0.05 eV/Å, so either may be a shelf and no true minimum.", "top_above_the_reactants_eV": {"rev-vdW-DF2": 2.33, "r²SCAN+rVV10": 2.56, "optB88-vdW": 2.35, "RPBE": 2.5, "range": "0.23 eV, 9% of their mean size (0.23 eV without RPBE)"}, "top_above_the_free_molecule_eV": {"rev-vdW-DF2": 1.16, "r²SCAN+rVV10": 1.28, "optB88-vdW": 1.19, "RPBE": 2.0, "range": "0.84 eV, 60% of their mean size (0.12 eV without RPBE)", "signs": "agree"}, "reaction_energy_eV": {"rev-vdW-DF2": 0.44, "r²SCAN+rVV10": 0.48, "optB88-vdW": 0.39, "RPBE": 0.56, "range": "0.17 eV, 36% of their mean size (0.09 eV without RPBE)", "signs": "agree"}, "rates": {"about": "By transition-state theory, at kT/h over the highest in free energy of the top and the two sides, with no tunnelling, diffusion or count of equivalent paths. Where two fragments meet, a constant is per site, and is to be multiplied by both coverages. The adsorbate's atoms vibrate harmonically on a rigid slab, with imaginary modes and those under 50 cm⁻¹ raised to that, which understates the entropy of what is loosely bound.", "°C": [200, 300, 400], "forward": {"rev-vdW-DF2_zero_point_change_to_the_top_eV": -0.22, "rev-vdW-DF2_prefactor_over_the_top_at_300_°C_per_s": "3.0e+12", "log10_rate_constant_per_s": {"rev-vdW-DF2": [-10.0, -6.0, -3.2], "r²SCAN+rVV10": [-12.5, -8.1, -4.9], "optB88-vdW": [-10.2, -6.2, -3.3], "RPBE": [-11.9, -7.5, -4.5], "range": [2.5, 2.1, 1.7], "range_without_RPBE": [2.5, 2.1, 1.7]}}, "backward": {"rev-vdW-DF2_zero_point_change_to_the_top_eV": -0.09, "rev-vdW-DF2_prefactor_over_the_top_at_300_°C_per_s": "2.2e+12", "log10_rate_constant_per_s": {"rev-vdW-DF2": [-6.8, -3.4, -1.1], "r²SCAN+rVV10": [-9.0, -5.2, -2.6], "optB88-vdW": [-7.6, -4.1, -1.6], "RPBE": [-7.5, -4.0, -1.5], "range": [2.2, 1.8, 1.5], "range_without_RPBE": [2.2, 1.8, 1.5]}}, "from_the_gas": {"about": "Of an ideal gas that is trapped at every collision, and then either leaves or takes this step, on 15 sites a nm².", "collisions_per_site_and_s_at_10_Pa": [14000.0, 13000.0, 12000.0], "log10_chance_per_collision": {"rev-vdW-DF2": [-15.4, -13.3, -11.7], "r²SCAN+rVV10": [-16.6, -14.3, -12.6], "optB88-vdW": [-15.7, -13.5, -12.0], "RPBE": [-24.3, -20.6, -18.0], "range": [8.9, 7.3, 6.3], "range_without_RPBE": [1.2, 1.0, 0.9]}}}, "in_rev-vdW-DF2": {"apart": {"CH3NH2*": "N to 1 Ru", "CH3*": "C to 1 Ru", "NH2*": "N to 1 Ru and 1 Si"}, "along_the_path": {"before": {"eV_against_the_top_on_the_structures_mesh": -2.29, "parting_C1–N5_Å": 1.48, "bonded": "N to 1 Ru"}, "top": {"eV_against_the_top_on_the_structures_mesh": 0.0, "parting_C1–N5_Å": 2.31, "bonded": "C to 1 Ru; H to 1 Ru; N to 1 Ru"}, "after": {"eV_against_the_top_on_the_structures_mesh": -1.39, "parting_C1–N5_Å": 4.57, "bonded": "C to 1 Ru; N to 2 Ru"}}, "at_the_top": {"bonds_to_the_slab_Å": {"C1–Ru(s)": [2.18], "H4–Ru(s)": [1.95], "N5–Ru(s)": [2.04]}, "own_bonds_Å": {"C1–H2": 1.09, "C1–H3": 1.09, "C1–H4": 1.16, "N5–H6": 1.02, "N5–H7": 1.02}, "bader_charge_e": -0.29, "bader_charges_e": {"C1": -0.15, "H2": 0.03, "H3": 0.03, "H4": 0.02, "N5": -0.93, "H6": 0.35, "H7": 0.35}, "work_function_eV": {"clean": 5.14, "with_it": 4.4}, "d_band_centre_of_the_bonded_atoms_when_clean_eV": -1.33, "largest_move_of_a_slab_atom_Å": 0.23, "wavenumbers_cm-1": "500i 104 140 186 325 378 416 433 564 625 661 703 1144 1236 1387 1481 2336 3014 3099 3364 3475", "structure_Å": "C1 0.00 0.00 2.21; H2 -0.84 0.40 2.79; H3 0.66 -0.66 2.79; H4 0.64 0.91 1.88; N5 -1.33 -1.88 2.00; H6 -0.76 -2.52 2.55; H7 -2.12 -1.56 2.56; Ru(s) 0.23 0.33 0.07; Ru(s) -1.43 -2.03 -0.03"}}, "notes": ["No barrier was sought between the gas and its adsorbed state."], "run_times": ["a search for a fragment's poses with the learned potential PET-MAD (71 atoms): 81 s on 16 vCPUs (AMD EPYC).", "a search for a step's saddles with the learned potential PET-MAD (71 atoms): 722 s on 16 vCPUs (AMD EPYC).", "rev-vdW-DF2 search for a saddle and its ends in our DFT code, with the learned potential PET-MAD choosing the steps, 2 runs (71 atoms): 307 to 480 s each on 16 vCPUs (AMD EPYC).", "rev-vdW-DF2 relaxation of a slab in our DFT code (64 atoms): 22 s on 16 vCPUs (AMD EPYC).", "rev-vdW-DF2 single point on a slab in our DFT code, with a search for lower electronic states, 3 runs (64 to 71 atoms): 13 to 480 s each on 16 vCPUs (AMD EPYC, Intel Xeon).", "r²SCAN+rVV10 single point on a slab in our DFT code, with a search for lower electronic states, 2 runs (64 to 71 atoms): 57 to 82 s each on 16 vCPUs (AMD EPYC).", "optB88-vdW single point on a slab in our DFT code, with a search for lower electronic states, 2 runs (64 to 71 atoms): 25 to 37 s each on 16 vCPUs (AMD EPYC).", "RPBE single point on a slab in our DFT code, with a search for lower electronic states, 2 runs (64 to 71 atoms): 15 to 24 s each on 16 vCPUs (AMD EPYC).", "searches for saddles and their ends with a learned potential, and not DFT (71 atoms): 26 s on one shared H100.", "rev-vdW-DF2 force constants of an adsorbate by finite differences in our DFT code, 2 runs (71 atoms): 190 to 249 s each on 16 vCPUs (AMD EPYC)."]}